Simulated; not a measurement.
{"formula": "C11H10Cu2I2N2S", "space_group": "P-1", "property": "point defect", "of": {"defect": "P on N's site", "site": ["N", "2i", 0.1274, 0.4238, 0.3769]}, "method": {"name": "r²SCAN+rVV10 supercell at one k-point, searched from several starting structures in PBEsol, corrected for its size, and set against HSE06's band edges", "program": "VASP 6.6.1, with our DFT code for the band edges and the permittivity, and pydefect 0.10.1 for the correction"}, "notes": ["Charges from +2 to −2 were calculated, in a supercell of 112 atoms whose images lie 9.2 Å apart. There, at one mean-value k-point, away from Γ, VASP relaxed 13 defect structures with PBEsol, and then, with r²SCAN+rVV10, the best at each charge that the defect held. A relaxation stops, often at its first step in the second functional, once it is predicted to gain under 4 meV more in the first or 8 meV in the second, and that gain is counted. One that runs out of steps may have up to 50 meV left. The size correction (after Kumagai and Oba) uses a static permittivity of 3.7 to 5.1 by axis. Of two sites it is on the one that is lowest at a charge of 0, by 0.28 eV in PBEsol. Its other charges were started only there, and on another site its levels may differ.", "An electron that might trap itself beside it wasn't sought. Only the nearest neighbours are listed, so longer bonds may be left out. HSE06 often makes so wide a gap too narrow, by a few tenths of an eV or, in the widest, by over 2 eV, so levels may lie further from one edge or both than is given, and one just inside the true gap may be missed. The edges' error also passes into the formation energies of charged states, and of those with a shallow or localised carrier.", "The remaining notes are on the crystal's structure and ground state.", "r²SCAN binds monovalent Cu in halides too weakly against divalent Cu and the metal, by 0.3 to 0.5 eV for each Cu atom in our tests against measurement. So it makes the real CuCl, CuBr and CuI unstable, and halides with less Cu too stable.", "r²SCAN+rVV10 puts Cu's and Ag's filled d levels too high, so such a compound's gap is typically 0.6 to 1.1 eV too narrow, and can close."], "caution": "Some of these results are doubtful; see the notes after them.", "structure": {"cell": {"a": 7.62, "b": 8.358, "c": 11.757, "alpha": 93.45, "beta": 91.34, "gamma": 109.84}, "sites": [["N", "2i", 0.1274, 0.4238, 0.3769], ["N", "2i", 0.2003, 0.22, 0.1219], ["H", "2i", 0.0173, 0.297, 0.0259], ["H", "2i", 0.0209, 0.1927, 0.4487], ["H", "2i", 0.0929, 0.888, 0.2863], ["H", "2i", 0.1167, 0.3822, 0.7706], ["H", "2i", 0.2057, 0.6509, 0.2997], ["H", "2i", 0.2273, 0.1561, 0.7989], ["H", "2i", 0.2631, 0.9471, 0.9321], ["H", "2i", 0.3068, 0.856, 0.6078], ["H", "2i", 0.4131, 0.0735, 0.3179], ["H", "2i", 0.4937, 0.0875, 0.1757], ["Cu", "2i", 0.3916, 0.4476, 0.4122], ["Cu", "2i", 0.4302, 0.4095, 0.0804], ["C", "2i", 0.0155, 0.715, 0.5991], ["C", "2i", 0.0283, 0.2005, 0.0805], ["C", "2i", 0.0704, 0.9719, 0.2251], ["C", "2i", 0.0872, 0.541, 0.3181], ["C", "2i", 0.092, 0.4769, 0.7199], ["C", "2i", 0.1064, 0.0512, 0.8212], ["C", "2i", 0.1275, 0.9344, 0.8945], ["C", "2i", 0.1994, 0.7423, 0.6319], ["C", "2i", 0.2212, 0.1073, 0.1936], ["C", "2i", 0.239, 0.6212, 0.6943], ["C", "2i", 0.4156, 0.1348, 0.2383], ["S", "2i", 0.4671, 0.6352, 0.7374], ["I", "2i", 0.3738, 0.6939, 0.0658], ["I", "2i", 0.3974, 0.2275, 0.563]], "relaxed_in": "r²SCAN+rVV10", "starting_structure": "a measured one from the Crystallography Open Database"}, "values": {"host_band_gap_eV": 2.78, "stable_charges": [0], "transition_levels": [], "formation_energy_with_fermi_level_at_valence_band_top_eV": {"0": -0.02}, "formation_energy_with_fermi_level_in_mid_gap_eV": -0.02, "growth_for_these_energies": {"chemical_potentials_from_elements_at_0_K_eV": {"P": -0.35, "N": -1.03}, "in_equilibrium_with": ["the phases into which the crystal would decompose, in its place", "elemental C", "elemental Cu", "N₂ gas at 1000 K and 1 bar", "solid CH₄ from the Materials Project", "solid NH₄I from the Materials Project", "solid Cu₂P from Alexandria"]}}, "ground_state": {"method": "r²SCAN+rVV10", "program": "our DFT code", "energy_above_hull_meV_per_atom": 224, "magnetic_order": "none"}, "notes_on_the_results": {"notes": ["Aligned by the mean electrostatic potential, HSE06's valence-band top lies 0.69 eV below r²SCAN+rVV10's, and its conduction-band bottom 0.33 eV above r²SCAN+rVV10's, whose gap is 1.76 eV with the supercell's settings. These values leave out spin–orbit coupling, which narrows the ground state's gap by 0.04 eV. Unless it is said below, a deep level stays put while those edges move, so its depth changes by that edge's shift.", "The defect is neutral at every Fermi level, with no level in the gap.", "At a charge of 0, it has 2 C at 1.71 Å, where N had 2 C at 1.34 Å.", "By these energies the crystal can't form from H₂, I₂ and N₂ at 1000 K and 1 bar (−0.71 eV for H, −1.06 eV for I and −1.03 eV for N), so, of the growths that its competing phases allow, the one that needs the least of those gases is taken, whether or not it is the best. These energies put the crystal 224 meV per atom above its competing phases of other formulas, so it is taken as level with them, which narrows the chemical potentials' range or fixes them.", "No growth is in equilibrium with so unstable a crystal. Its own atoms' chemical potentials are on average 0.22 eV higher than those that are used, and one element's may be many times that, which would shift the formation energies, but not the levels. When neutral it costs about nothing, so it mixes freely with the host."], "on_the_method": {"known_error": "This sort of defect wasn't checked systematically, but donors' levels deeper than 0.1 eV were 0.4 eV from measured ones on average, and anion vacancies' 0.6 eV; formation energies were 0.5 eV off for Schottky and Frenkel pairs, nearly all in halides, and a like calculation of neutral oxygen vacancies was 0.8 eV off."}}, "run_times": {"this_property": ["Our DFT code, r²SCAN single point, 2 runs (56 atoms): 11 s (18 k-points) and 24 s (60 k-points) on 16 vCPUs (AMD EPYC).", "Our DFT code, r²SCAN single point with band energies, 3 runs (56 atoms): from 30 s (18 k-points, bands at 64 k-points) to 48 s (32 k-points, bands at 4 k-points) on 16 vCPUs, summing to 1.8 min.", "Our DFT code, HSE06 single point with band energies (56 atoms, 18 k-points, bands at 3 k-points): 7.6 min on 32 vCPUs (Intel Xeon).", "Our DFT code, r²SCAN DFPT Γ-point phonons, permittivity and Born charges with their ground state (56 atoms, 24 k-points, further k-points of its own for the field's response): 13 min on 16 vCPUs (Intel Xeon).", "pydefect, finite-size charge corrections, 10 runs: 2 to 3 s each on 4 vCPUs (AMD EPYC), summing to 26 s.", "Its runs, timed or not, include those on the perfect crystal, and any on an element, but not those behind its hull of competing phases."]}}